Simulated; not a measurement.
{"formula": "Rb4Cd3F10", "space_group": "I4/mmm", "property": "band gap", "method": {"name": "HSE06, without phonons or spin–orbit coupling, but for the values that name the coupling", "program": "dft"}, "notes": ["Coordinates of k are in the reciprocal axes of the conventional cell."], "values": {"band_gap_eV": 5.44, "gap_type": "indirect", "valence_top_at": "zone-boundary point k = (0.5, 0.5, 0)", "conduction_bottom_at": "Γ", "least_direct_gap_eV": 6.71, "least_direct_gap_at": "Γ", "band_gap_with_spin_orbit_eV": 5.43}, "structure": {"cell": {"a": 4.416, "c": 31.458}, "sites": [["Rb", "4e", 0, 0, 0.2973], ["Rb", "4e", 0, 0, 0.4308], ["Cd", "2a", 0, 0, 0], ["Cd", "4e", 0, 0, 0.1407], ["F", "4c", 0, 0.5, 0], ["F", "4e", 0, 0, 0.0702], ["F", "4e", 0, 0, 0.2106], ["F", "8g", 0, 0.5, 0.1389]], "relaxed_in": "r²SCAN", "starting_structure": "a calculated one from the Alexandria database"}, "ground_state": {"method": "r²SCAN", "program": "dft", "energy_above_hull_meV_per_atom": 0, "band_gap_eV": 4.17, "magnetic_order": "none"}, "notes_on_the_results": {"notes": ["The gap with spin–orbit coupling is HSE06's, less the 0.01 eV that the coupling takes from the gap in r²SCAN on this structure."], "on_the_method": {"known_error": "In our tests on ten ionic halides to which it gave 4 to 6 eV, HSE06 was 1.1 to 2.6 eV narrower than the measured band gap."}}, "run_times": {"this_property": ["HSE06 single point with band energies (17 atoms, 25 k-points, bands at 4 k-points): 17 s on 16 vCPUs (AMD EPYC).", "r²SCAN+SOC single point with band energies (17 atoms, 25 k-points, with a search for the band edges over many further k-points): 11 s on 16 vCPUs (AMD EPYC).", "Together these used 7.5 vCPU-minutes.", "Of these, the runs added for a study of the band edges with spin–orbit coupling (methods run: r²SCAN+SOC) used 2.9 vCPU-minutes.", "A calculation may also rest on runs that weren't added for it."]}}